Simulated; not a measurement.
{"formula": "Ba2CaCl6", "space_group": "Immm", "property": "effective masses", "method": {"name": "r²SCAN+rVV10 without spin–orbit coupling or phonons, as the bare bands' conductivity masses, averaged over each edge's carriers at 300 K", "program": "The DFT code and BoltzTraP2 26.3.1", "known_error": "In our tests against HSE06 with spin–orbit coupling, r²SCAN's mean masses were 8% off for the electrons of 12 semiconductors and 13% off for the holes of nine, which were mostly too light."}, "notes": ["A carrier's mass is the harmonic mean over directions.", "The distance to the next band is the least at one k-point, among the states within 0.1 eV of the edge.", "Coordinates of k are in the reciprocal axes of the conventional cell.", "The remaining notes are on the crystal's structure and ground state.", "The gap of a halide in r²SCAN+rVV10 is typically 25 to 35% too narrow, by our tests."], "structure": {"cell": {"a": 5.041, "b": 7.127, "c": 14.874}, "sites": [["Ba", "4i", 0, 0, 0.3358], ["Ca", "2a", 0, 0, 0], ["Cl", "4h", 0, 0.2711, 0.5], ["Cl", "8l", 0, 0.2399, 0.1577]], "relaxed_in": "r²SCAN+rVV10", "starting_structure": "a calculated one from the Alexandria database"}, "values": {"electron_mass_mₑ": 1.3, "electron_masses_by_direction_mₑ": {"along b": 0.83, "along a": 1.3, "along c": 2.4}, "electron_density_of_states_mass_mₑ": 2.4, "effective_density_of_conduction_states_at_300_K_per_cm3": 9.6e+19, "conduction_bottom_at": "zone-boundary point k = (0, 0, 1)", "distance_to_the_next_conduction_band_eV": 0.36, "hole_mass_mₑ": 1.6, "hole_masses_by_direction_mₑ": {"along b": 1.1, "along a": 1.9, "along c": 2.1}, "hole_density_of_states_mass_mₑ": 4.1, "effective_density_of_valence_states_at_300_K_per_cm3": 2.1e+20, "valence_top_at": "zone-boundary point k = (0, 0, 1)", "distance_to_the_next_valence_band_eV": 0.03}, "ground_state": {"method": "r²SCAN+rVV10", "program": "dft", "energy_above_hull_meV_per_atom": 45, "magnetic_order": "none"}, "run_times": {"this_property": ["r²SCAN+rVV10 single point with band energies, 2 runs (9 atoms, 48 k-points): 16 s (bands at 27 k-points) and 17 s (bands at 42 k-points) on 4 vCPUs (Intel Xeon).", "r²SCAN+rVV10 single point with band energies, 4 runs (9 atoms, 48 k-points): from 14 s (bands at 257 k-points) to 23 s (bands at 320 k-points) on 16 vCPUs (Intel Xeon), summing to 69 s.", "BoltzTraP2, band interpolation and Boltzmann transport (9 atoms, 9 bands, 528 irreducible k-points): 10 s on 4 vCPUs (AMD EPYC).", "Together these used 21 vCPU-minutes."]}}